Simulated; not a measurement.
{"formula": "YGa3(BO3)4", "space_group": "R32", "property": "dielectric response", "method": {"name": "r²SCAN perturbation theory, at 0 K", "program": "dft", "known_error": "In our tests against measurements, in r²SCAN, electronic permittivities of main-group and closed-shell compounds were typically 4% too high (65 crystals), and static ones under 20 were 4% off (85, mostly measured at room temperature)."}, "notes": ["The indices and the reflectance, at normal incidence, hold well below the gap and above the vibrations, and the polarisability is by Clausius and Mossotti's relation. A single permittivity is a mean over directions, and the single index and the reflectance follow from the mean electronic permittivity. The principal indices are listed lowest first, and the birefringence is their spread.", "Tensors have x along a and y in the plane of a and b, and a Born tensor is that of the atom at its site's listed position, with a row for each direction of the field. An element's sites are numbered in the structure's order.", "The listed frequencies are harmonic, at Γ and transverse, with each degenerate set given once. Stability away from Γ wasn't calculated.", "The static permittivity is for a cell that keeps its shape, so it leaves out any part from a piezoelectric strain.", "The remaining notes are on the crystal's structure and ground state.", "The gap in r²SCAN is typically 20 to 30% too narrow, by our tests."], "structure": {"cell": {"a": 9.45, "c": 7.433}, "sites": [["Y", "3a", 0, 0, 0], ["Ga", "9d", 0.5511, 0, 0], ["B", "3b", 0, 0, 0.5], ["B", "9e", 0.4465, 0, 0.5], ["O", "9e", 0.5919, 0, 0.5], ["O", "9e", 0.8543, 0, 0.5], ["O", "18f", 0.0272, 0.2123, 0.1832]], "relaxed_in": "r²SCAN", "starting_structure": "a calculated one from the Materials Project"}, "values": {"static_permittivity": 14.1, "electronic_permittivity": 3.33, "ionic_permittivity": 10.8, "refractive_index": 1.82, "principal_refractive_indices": [1.769, 1.851, 1.851], "birefringence": 0.083, "reflectance_below_the_gap": 0.085, "electronic_polarisability_Å3_per_formula_unit": 20.0, "static_permittivity_tensor": [[11.0, 0, 0], [0, 11.0, 0], [0, 0, 20.3]], "electronic_permittivity_tensor": [[3.43, 0, 0], [0, 3.43, 0], [0, 0, 3.13]], "born_charges_e": [{"site": "Y", "mean": 3.82, "tensor": [[3.83, 0, 0], [0, 3.83, 0], [0, 0, 3.79]]}, {"site": "Ga", "mean": 3.42, "tensor": [[3.38, 0, 0], [0, 3.42, 0.05], [0, 0.04, 3.45]]}, {"site": "B1", "mean": 2.33, "tensor": [[3.06, 0, 0], [0, 3.06, 0], [0, 0, 0.87]]}, {"site": "B2", "mean": 2.25, "tensor": [[2.7, 0, 0], [0, 3.02, 0.09], [0, 0.09, 1.03]]}, {"site": "O1", "mean": -1.93, "tensor": [[-2.72, 0, 0], [0, -1.61, -0.18], [0, -0.15, -1.45]]}, {"site": "O2", "mean": -1.91, "tensor": [[-2.82, 0, 0], [0, -1.44, -0.31], [0, -0.25, -1.46]]}, {"site": "O3", "mean": -1.94, "tensor": [[-2.61, 0.05, -0.17], [0.02, -1.65, -0.39], [-0.17, -0.36, -1.56]]}], "infrared_active_frequencies_cm-1": [44, 104, 162, 168, 211, 211, 216, 236, 261, 271, 279, 305, 336, 375, 405, 406, 419, 438, 469, 596, 647, 654, 685, 688, 743, 755, 980, 1247, 1277, 1302, 1325], "permittivity_that_each_adds": [3.88, 1.3, 0.3, 0.06, 0.11, 0.17, 0.25, 0.04, 0.48, 0.0, 1.61, 0.34, 0.58, 0.02, 0.09, 0.63, 0.0, 0.01, 0.0, 0.01, 0.0, 0.0, 0.23, 0.03, 0.02, 0.03, 0.0, 0.4, 0.03, 0.0, 0.15], "other_optical_frequencies_cm-1": [186, 312, 494, 651, 967, 1005, 1287], "highest_polar_longitudinal_frequency_cm-1": 1442}, "measured": ["Measured: highest zone-centre phonon 1330 cm⁻¹ (powder, IR absorption in KBr)."], "ground_state": {"method": "r²SCAN", "program": "dft", "energy_above_hull_meV_per_atom": 5, "magnetic_order": "none"}, "notes_on_the_results": {"notes": ["Of the 10.8 that the ions add to the mean permittivity, 3.88 comes from the vibration at 44 cm⁻¹ (kinetic energy 50% O, 35% Y and 15% Ga), 1.61 from that at 279 cm⁻¹ (75% O and 21% Ga) and 1.30 from that at 104 cm⁻¹ (55% Y, 22% Ga and 22% O). The polar vibrations' mean frequency, weighted by what each adds and taken over inverse squares, is 71 cm⁻¹.", "The lowest optical vibration's kinetic energy is 50% O, 35% Y and 15% Ga, and the highest one's 72% B and 28% O."]}, "run_times": {"this_property": ["r²SCAN DFPT Γ-point phonons, permittivity and Born charges with their ground state (20 atoms, 54 k-points, further k-points of its own for the field's response): 78 s on 4 vCPUs (AMD EPYC 9R45)."]}}